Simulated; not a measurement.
{"formula": "BaAgAuGeS4", "space_group": "C2", "property": "Pockels effect", "method": {"name": "r²SCAN perturbation theory for χ⁽²⁾, the Raman tensors and the Born charges, and r²SCAN+rVV10 finite displacements for the vibrations at Γ, in a clamped cell at 0 K and at low optical frequency", "program": "The DFT code, with our own scripts for combining those by Veithen, Gonze and Ghosez's formula", "known_error": "In our tests on three crystals whose gaps in r²SCAN are under 1.5 eV, CdSe's r was 0.9 times the measured one, GaAs's 1.4 times, and CuCl's had the wrong sign."}, "notes": ["r is in Voigt's notation, with x along a, y along b and z normal to both. Symmetry gives the entries that aren't listed, and all change sign in the inverted crystal.", "Each largest value is over all polarisations of the light and directions of the field. The field's sense, which isn't given, is the one that makes r positive, and its parts' signs follow that.", "A field E changes the refractive index n by −n³rE/2.", "The electrons' and the ions' parts are given for the six largest entries only.", "The values leave out spin–orbit coupling.", "The remaining notes are on the crystal's structure and ground state.", "r²SCAN+rVV10 puts Cu's and Ag's filled d levels too high, so such a compound's gap is typically 0.6 to 1.1 eV too narrow, and can close."], "values": {"largest_r_pm_per_V": 6.42, "largest_n3r_pm_per_V": 94.8, "largest_n3r_over_the_permittivity_along_the_field_pm_per_V": 8.69, "of_the_largest_r": {"light_polarised": "at θ = 47° from z and φ = 70° from x", "field": "at θ = 37° from z and φ = 137° from x", "electrons_part_pm_per_V": 3.04, "ions_part_pm_per_V": 3.38, "clamped_permittivity_along_the_field": 11.1, "vibrations_that_give_most": [{"frequency_cm-1": 47, "part_pm_per_V": 2.43, "kinetic_energy": "64% on Ag and 25% on Au"}, {"frequency_cm-1": 266, "part_pm_per_V": 0.7, "kinetic_energy": "72% on S and 23% on Ag"}]}, "of_the_largest_n3r_over_the_permittivity": {"light_polarised": "at θ = 40° from z and φ = 75° from x", "field": "at θ = 47° from z and φ = 120° from x", "refractive_index": 2.467, "r_pm_per_V": 6.15, "electrons_part_pm_per_V": 3.22, "ions_part_pm_per_V": 2.93, "clamped_permittivity_along_the_field": 10.6, "vibrations_that_give_most": [{"frequency_cm-1": 47, "part_pm_per_V": 1.77, "kinetic_energy": "64% on Ag and 25% on Au"}, {"frequency_cm-1": 228, "part_pm_per_V": 0.62, "kinetic_energy": "94% on S"}]}, "r_pm_per_V": {"r43": 5.38, "r61": -5.01, "r32": 3.62, "r22": 1.95, "r12": -1.69, "r41": -1.15, "r63": 0.34, "r52": 0.27}, "electrons_parts_pm_per_V": {"r43": 2.9, "r61": -0.65, "r32": 2.53, "r22": 1.25, "r12": -0.57, "r41": -0.07}, "ions_parts_pm_per_V": {"r43": 2.48, "r61": -4.36, "r32": 1.09, "r22": 0.7, "r12": -1.12, "r41": -1.07}, "refractive_indices_for_light_polarised": {"along b": 2.384, "at θ = 46° from z and φ = 0° from x": 2.483, "at θ = 44° from z and φ = 180° from x": 2.616}}, "structure": {"cell": {"a": 9.522, "b": 8.074, "c": 6.59, "beta": 130.75}, "sites": [["Ag", "2a", 0, 0, 0], ["Ba", "2b", 0, 0.3073, 0.5], ["Au", "2a", 0, 0.6407, 0], ["Ge", "2b", 0, 0.8124, 0.5], ["S", "4c", 0.1765, 0.6514, 0.8682], ["S", "4c", 0.1816, 0.9718, 0.486]], "relaxed_in": "r²SCAN+rVV10", "starting_structure": "a calculated one from the Open Quantum Materials Database"}, "ground_state": {"method": "r²SCAN+rVV10", "program": "dft", "energy_above_hull_meV_per_atom": 10, "magnetic_order": "none"}, "notes_on_the_results": {"notes": ["The electrons' response keeps r²SCAN's own gap, which is about 0.9 eV on its k-mesh, though a mesh can miss the band edges. The cell is clamped, as above its acoustic resonances, so the part that a piezoelectric strain adds is left out.", "The product n³r is largest for about the same light and field as r."]}, "run_times": {"this_property": ["r²SCAN DFPT Raman tensors and χ⁽²⁾ with their ground state (8 atoms, 4×4×4 k-mesh, 448-point k-mesh for the density and further k-points of its own for the field's response): 7.2 min on 16 vCPUs (AMD EPYC).", "r²SCAN+rVV10 finite-difference Γ-point phonons with their ground state (8 atoms, 5×5×5 k-mesh): 98 s on 16 vCPUs (AMD EPYC).", "r²SCAN DFPT permittivity and Born charges with their ground state (8 atoms, 5×5×5 k-mesh, further k-points of its own for the field's response): 31 s on 16 vCPUs (AMD EPYC).", "Together these used 2.5 vCPU-hours."]}}